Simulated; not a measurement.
{"formula": "Cs5Rb3F8", "space_group": "R-3m", "property": "band gap", "method": {"name": "HSE06, without phonons or spin–orbit coupling, but for the values that name the coupling", "program": "dft"}, "structure": {"cell": {"a": 8.305, "c": 20.379}, "sites": [["Cs", "3a", 0, 0, 0], ["Cs", "3b", 0, 0, 0.5], ["Cs", "9d", 0.5, 0, 0.5], ["Rb", "9e", 0.5, 0, 0], ["F", "6c", 0, 0, 0.2552], ["F", "18h", 0.1628, 0.8372, 0.5872]], "relaxed_in": "r²SCAN", "starting_structure": "a calculated one from the Alexandria database"}, "values": {"band_gap_eV": 7.27, "gap_type": "direct", "valence_top_at": "Γ", "conduction_bottom_at": "Γ", "least_direct_gap_eV": 7.27, "band_gap_with_spin_orbit_eV": 7.21}, "ground_state": {"method": "r²SCAN", "program": "dft", "energy_above_hull_meV_per_atom": 8, "band_gap_eV": 6.12, "magnetic_order": "none"}, "notes_on_the_results": {"notes": ["The gap with spin–orbit coupling is HSE06's, less the 0.06 eV that the coupling takes from the gap in r²SCAN on this structure."], "on_the_method": {"known_error": "In our tests on 19 halides to which it gave over 6 eV, HSE06 was 2 eV narrower than the measured gap on average."}}, "run_times": {"this_property": ["HSE06 single point with band energies (16 atoms, 16 k-points, bands at 2 k-points): 23 s on 16 vCPUs (Intel Xeon).", "r²SCAN+SOC single point with band energies (16 atoms, 3×3×3 k-mesh, with a search for the band edges over many further k-points): 12 s on 16 vCPUs (Intel Xeon).", "Together these used 9.3 vCPU-minutes.", "Of these, the runs added for a study of the band edges with spin–orbit coupling (methods run: r²SCAN+SOC) used 3.2 vCPU-minutes.", "A calculation may also rest on runs that weren't added for it."]}}